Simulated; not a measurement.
{"formula": "YNiAl", "space_group": "P-62m", "property": "relaxed structure and ground state", "method": {"name": "r²SCAN", "program": "dft", "in_general": "The crystal is relaxed with density functional theory in a plane-wave PAW code, using r²SCAN, a meta-GGA functional, with spin. DFT starts from a learned potential's guess (PET-MAD or PET-OMat) where that lies near the starting structure, and from the starting structure too where the guess goes far. A few collinear magnetic orders are tried wherever a moment survives, and the relaxation keeps the starting symmetry unless such an order lowers it. All this is at 0 K, for perfectly ordered crystals, without zero-point energy, spin–orbit coupling, a Hubbard U or long-range dispersion forces."}, "values": {"volume_Å3_per_atom": 18.05, "density_g_per_cm3": 5.35, "formation_energy_eV_per_atom": -0.59, "cohesive_energy_eV_per_atom": 4.71, "band_gap_eV": 0.0, "magnetic_order": "none"}, "structure": {"cell": {"a": 7.017, "c": 3.811}, "sites": [["Y", "3f", 0.418, 0, 0], ["Ni", "1a", 0, 0, 0], ["Ni", "2d", "1/3", "2/3", 0.5], ["Al", "3g", 0.766, 0, 0.5]], "relaxed_in": "r²SCAN", "starting_structure": "a calculated one from the Materials Project", "before_relaxation": {"space_group": "P-62m", "cell": {"a": 6.938, "c": 3.888}, "sites": [["Y", "3f", 0.417, 0, 0], ["Ni", "1a", 0, 0, 0], ["Ni", "2d", "1/3", "2/3", 0.5], ["Al", "3g", 0.7675, 0, 0.5]]}}, "notes_on_the_results": {"notes": ["Relaxed YNiAl: space group P-62m, 9 atoms in the primitive cell, 18.05 Å³ per atom, 5.35 g/cm³", "Neighbours: Y has 5 Ni (4 at 2.84 and 1 at 2.93 Å), 6 Al (2 at 3.10 and 4 at 3.18 Å) and 4 Y at 3.65 Å. Ni1 has 6 Al at 2.52 Å and 3 Y at 2.93 Å. Ni2 has 3 Al at 2.75 Å and 6 Y at 2.84 Å. Al has 4 Ni (2 at 2.52 and 2 at 2.75 Å), 2 Al at 2.84 Å and 6 Y (2 at 3.10 and 4 at 3.18 Å). The shortest Ni–Ni distance is 3.81 Å.", "Formation energy: −0.590 eV per atom, from hcp Y (space group P6_3/mmc, ferromagnetic in r²SCAN, unlike the real metal; the moments lower it by about 40 meV per atom), ferromagnetic fcc Ni (space group Fm-3m) and fcc Al (space group Fm-3m).", "Cohesive energy: 4.71 eV per atom, from free atoms. The elements' own are Y 4.12, Ni 4.65, Al 3.59. The calculated values leave out spin–orbit coupling, which lowers the cohesive energy of this crystal by 0.04 eV per atom, to 4.67. That estimate has only the changes in the elements' own cohesive energies.", "Magnetism: no moments. No lower state came from starting with parallel spins.", "Band gap (r²SCAN): none, so it is a metal. The density of states at the Fermi level, averaged over about 0.1 eV, is 0.78 per eV per atom."]}, "run_times": {"this_calculation": ["r²SCAN single point, 5 runs (9 atoms): from 13 s (96 k-points, spin-polarised) to 31 s (637 k-points) on 4 vCPUs (Intel Xeon), summing to 93 s.", "r²SCAN relaxation, 2 runs (9 atoms, 5 steps): 35 s (637 k-points) and 37 s (270 k-points) on 4 vCPUs (Intel Xeon).", "r²SCAN single point with band energies (9 atoms, 360 k-points, bands at 144 k-points): 32 s on 4 vCPUs (Intel Xeon Platinum 8488C).", "Together these used 13 vCPU-minutes."]}}